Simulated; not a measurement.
{"formula": "V5Rh4Ir", "space_group": "P4/mmm", "property": "a calculation that gave no result", "of": {"calculation": "a calculation of field gradients", "settings": {"element": "Ir", "spin_orbit": false}}, "method": {"name": "a calculation of field gradients, for the crystal as relaxed in r²SCAN", "program": "dft"}, "caution": "The crystal's structure or ground state is in some doubt; see the notes after the results.", "structure": {"cell": {"a": 2.734, "c": 18.082}, "sites": [["V", "1a", 0, 0, 0], ["V", "2g", 0, 0, 0.1997], ["V", "2g", 0, 0, 0.3998], ["Rh", "2h", 0.5, 0.5, 0.1006], ["Rh", "2h", 0.5, 0.5, 0.2983], ["Ir", "1d", 0.5, 0.5, 0.5]], "relaxed_in": "r²SCAN", "starting_structure": "a calculated one from the Alexandria database"}, "ground_state": {"method": "r²SCAN", "program": "dft", "energy_above_hull_meV_per_atom": 51, "magnetic_order": "antiferromagnetic", "kind_of_order_is_decided_in_this_method": false}, "notes_on_the_results": {"notes": ["The electrons settled in another state when they were calculated again.", "The remaining notes are on the crystal's structure and ground state.", "The magnetic order is undecided, since the lowest states are too close to rank with confidence. DFT often gives a metal weak moments that the real one lacks, so this one's may not be real."]}, "run_times": {"this_calculation": ["r²SCAN single point with electric field gradients, 3 runs (10 atoms, 2,904 k-points, spin-polarised, 800 eV cutoff): 8.5 to 9.5 min each on 16 vCPUs (AMD EPYC), summing to 27 min."]}}